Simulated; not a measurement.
{"formula": "Ti4V2Al3C3", "space_group": "C2/c", "property": "optical response and colour of a metal", "method": {"name": "r²SCAN", "program": "dft", "known_error": "In our tests on 21 metals, its reflectance near 633 nm missed the measured one by 4 percentage points in the median, but by 19 to 28 in copper, TiN and AuAl₂, and in an earlier test by 38 in VN."}, "notes": ["The spectrum is that of independent particles, without local fields or spin–orbit coupling. The free electrons' damping isn't calculated, but taken as 0.1 eV. The transitions between bands are smeared by 0.1 eV, and their lifetimes, which would smooth peaks and dips, are left out.", "A reflectance is a flat surface's at normal incidence, and the colour is that of its mirror reflection in daylight. They and ε are means over polarisations. The film is free-standing and has that mean ε, and the sunlight is AM1.5G. The sphere is far smaller than the wavelength, and a value for a range is a mean over photon energy.", "The lowest plasmon is taken as the first energy at which ε₁ rises through zero with an ε₂ under 2, or under 5 if that zero is sharp. The strongest peak of energy loss can lie far higher. Over 8 eV ε₁ often grazes zero, so the plasmon can be many eV wide, and another zero could have counted. Its energy hasn't been tested against measurement."], "values": {"unscreened_plasma_energy_of_free_electrons_eV": 2.62, "least_unscreened_plasma_energy_over_polarisations_eV": 2.4, "polarisation_of_plasmon_and_onset": "in the direction in which the crystal conducts best", "lowest_plasmon_eV": 17.45, "interband_onset_eV": null, "reflectance_percent": {"450 nm": 46, "550 nm": 46, "633 nm": 46, "650 nm": 46}, "permittivity_at_633_nm": {"ε1": 5.9, "ε2": 17}, "interband_ε2": {"0.5 eV": 37, "0.75 eV": 31, "1 eV": 29, "1.25 eV": 24, "1.5 eV": 20, "2 eV": 17, "3 eV": 15, "5 eV": 13}, "colour_CIELAB": {"L*": 74, "a*": 0, "b*": 0, "C*": 0}, "sunlight_absorbed_by_an_opaque_piece_percent": 49, "daylight_through_a_10_nm_film_percent": 27, "width_of_hyperbolic_range_eV": 0.0, "absorption_of_a_small_sphere_in_water_um2_per_um3": {"400 to 700 nm": 13, "700 to 1350 nm": 5.7}, "mean_interband_ε2_from_800_to_2500_nm": 27}, "structure": {"cell": {"a": 8.99, "b": 5.192, "c": 13.775, "beta": 102.59}, "sites": [["Ti", "8f", 0.1127, 0.0802, 0.0877], ["Ti", "8f", 0.2192, 0.0847, 0.4122], ["V", "8f", 0.0585, 0.4153, 0.9207], ["Al", "4e", 0, 0.8958, 0.25], ["Al", "8f", 0.1561, 0.4272, 0.2493], ["C", "4c", 0.25, 0.25, 0], ["C", "8f", 0.0815, 0.2553, 0.5]], "relaxed_in": "r²SCAN", "starting_structure": "a calculated one from the Open Quantum Materials Database"}, "ground_state": {"method": "r²SCAN", "program": "dft", "energy_above_hull_meV_per_atom": 0, "magnetic_order": "none"}, "notes_on_the_results": {"notes": ["The free electrons' plasma energy is 2.62 eV (2.8 along b, 2.7 at 10° from a and 2.4 nearly perpendicular to the ab plane). The plasmon is given for light polarised in the direction in which the crystal conducts best. That polarisation's ε₁ first rises through zero at 0.72 eV, but with an ε₂ of 32 that is too damped to count as a plasmon. The lowest zero that is sharp, or has little loss, is the plasmon at 17.45 eV.", "Up to 8 eV, the mean ε₂ of the transitions between bands has a local peak of 16 at 4.7 eV. For light polarised in the direction in which the crystal conducts best, the ε₂ of the transitions between bands is already over 1 at 0.3 eV, the lowest energy that is looked at, so no onset is given. A clear window, in which it stays under 1 just above the plasmon, is looked for only where the plasmon lies under 5 eV.", "At 633 nm, depending on the polarisation, the reflectance runs from 44 to 49%, a contrast of 5 points.", "The absorption of a small sphere of it in water has no strong, clear peak between 0.5 and 5 eV, but rises to 41 μm² per μm³ by 5 eV. The sphere's plasmon needs ε₁ near −3.5 and a small ε₂.", "From 0.55 eV to 0.82 eV, ε₁ is negative for one polarisation and positive for another, and that is the widest of several such stretches. But to count as hyperbolic it has to be larger in size than ε₂ in both, and no such range is 0.05 eV wide. Within that stretch it comes nearest at 0.65 eV, where ε is −7.1 + 32i along b and 6.2 + 32i perpendicular to the ab plane."]}, "run_times": {"this_property": ["r²SCAN single point with independent-particle optics (24 atoms, 200 k-points, 255 bands, k·p interpolation between the k-points): 2.2 min on 16 vCPUs (AMD EPYC)."]}}